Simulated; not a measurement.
{"formula": "AuSnTe4", "space_group": "P2/m", "property": "plasma frequency and Fermi velocity", "method": {"name": "r²SCAN+rVV10", "program": "The DFT code and BoltzTraP2 26.3.1", "known_error": "In our tests on 28 metals, its plasma frequencies missed the measured ones by 13% in the median and were mostly too high, most of all in the magnets Fe and FeSn, at 1.7 and 2.6 times the measured."}, "notes": ["BoltzTraP2 interpolated the bands from 765 irreducible k-points. The sums over the Fermi surface are at 300 K, without spin–orbit coupling. The plasma frequency is Drude's, unscreened. All electrons are taken to have one mean free path λ, which isn't calculated. Correlations that make electrons heavier are left out."], "values": {"plasma_frequency_eV": 3.22, "rms_fermi_velocity_1e5_m_per_s": 5.89, "resistivity_times_mean_free_path_1e-16_ohm_m2": 29.6, "lowest_plasma_frequency_eV": 1.88, "highest_plasma_frequency_eV": 3.92, "resistivity_times_mean_free_path_along_best_axis_1e-16_ohm_m2": 19.9, "resistivity_times_mean_free_path_along_worst_axis_1e-16_ohm_m2": 65.2}, "structure": {"cell": {"a": 5.892, "b": 4.083, "c": 8.256, "beta": 104.88}, "sites": [["Au", "1a", 0, 0, 0], ["Sn", "1h", 0.5, 0.5, 0.5], ["Te", "2m", 0.2038, 0, 0.6285], ["Te", "2n", 0.2867, 0.5, 0.1298]], "relaxed_in": "r²SCAN+rVV10", "starting_structure": "a calculated one from the Alexandria database"}, "ground_state": {"method": "r²SCAN+rVV10", "program": "dft", "energy_above_hull_meV_per_atom": 78, "magnetic_order": "none"}, "notes_on_the_results": {"notes": ["The plasma frequency is 3.92 eV at 17° from the normal to the bc plane, 3.48 along b and 1.88 at 17° from c, with a root mean square of 3.22. On their own k-mesh, these sums have 0.37 states per eV and atom at the Fermi level.", "The resistivity times λ is 19.9 × 10⁻¹⁶ Ω m² at 15° from the normal to the bc plane, 28.1 along b and 65.2 at 15° from c, with a harmonic mean of 29.6."]}, "run_times": {"this_property": ["r²SCAN+rVV10 single point with band energies, 5 runs (6 atoms, 240 k-points): from 10 s (bands at 116 k-points) to 22 s (bands at 765 k-points) on 16 vCPUs (AMD EPYC), summing to 67 s.", "BoltzTraP2, band interpolation and Boltzmann transport, 3 runs (6 atoms, 3 bands): from 4 s (116 irreducible k-points) to 7 s (765 irreducible k-points) on 4 vCPUs (AMD EPYC), summing to 16 s.", "Together these used 19 vCPU-minutes."]}}